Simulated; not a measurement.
{"material": "amorphous SiO₂/largely crystalline HfO₂ with an oxide layer of 75% Sr and 25% La", "family": "dipole layers between amorphous silica and largely crystalline hafnia", "design": {"dopant": "La", "codopant": "Sr", "share": 75}, "added_cations_1e14_per_cm2": {"La": 1.81, "Sr": 5.44}, "method": "Learned potentials made this structure. NEP89 quenched the two films, and PET-MAD relaxed them, and then, with every mass set to 25 u, melted the middle of the stack at 5000 K, held it at 3200 K for 4.5 ps, cooled it to 1400 K in 9 ps and then to 100 K, and relaxed it. r²SCAN at 500 eV (PAW, Γ point, dipole correction) then relaxed it for up to 12 steps, towards 0.12 eV/Å. Atoms tagged 0 stayed where the potentials put them, and those tagged 2 moved as one body. The undoped stacks' and crystalline oxides' values were calculated beforehand in the DFT code, with the same PAW files. A threshold shift is the vacuum step of a blank, which is the same stack with a layer of HfO₂, less this stack's.", "check_against_measurements": "This method missed its check: for six elements, differences between mean shifts were 0.32 V off, where 0.25 was allowed and predicting no change gives 0.44. That supports a large change's direction, and not its size. The other quantities are unchecked. Measured with Sr alone, in other stacks: the most negative of five caps of unknown dose (Kirsch et al., Applied Physics Letters, 2008), whose shifts were 0.25 to 0.6 V in size (Sivasubramani et al., VLSI Symposium 2007).", "limits": "There is no silicon channel, gate metal or fixed charge, and the layer was put at the interface by hand. The potentials have no explicit long-range electrostatics. PET-MAD's energies favour large dipoles more than r²SCAN's do, so it probably exaggerates differences between layers. The slab's free faces can set its gap. The melt's height is fixed by an assumed volume for each oxide, which the added thickness mostly repeats.", "note": "This is one small glass. Its step scatters from glass to glass by 0.6 to 1.2 V, depending on the layer, so only the mean of many is a prediction. A state's shares are as the DFT code divides it among the atoms, and another division would give other shares.", "zero_of_the_shifts": "The blank only adds HfO₂ to HfO₂, which should shift nothing, yet its vacuum step lies 0.26 ± 0.05 V from that of the stack with no layer, for an unknown cause. So the zero of these shifts is unsure by about that much, and those from the blank were mostly more negative than the measured ones.", "threshold_shift_of_all_cells_V": {"mean": -1.017, "standard_error": 0.077, "cells": 128, "mean_from_the_stack_with_no_layer": -0.752}, "r2SCAN": {"vacuum_step_hafnia_less_silica_eV": -0.956, "slab_gap_eV": 4.022, "highest_filled_state_shares": {"O": 0.95, "Si": 0.02, "Hf": 0.02, "Sr": 0.01, "La": 0.0}, "lowest_empty_state_shares": {"O": 0.43, "Si": 0.0, "Hf": 0.57, "Sr": 0.0, "La": 0.01}, "threshold_shift_V": -0.614, "largest_force_left_eV_per_angstrom": 1.179, "dopants": {"La": {"effective_coordination_number": 5.47, "oxygen_bond_angstrom": 2.413, "share_of_its_oxygens_on_Si": 0.45, "share_of_its_oxygens_on_Hf": 0.64}, "Sr": {"effective_coordination_number": 4.98, "oxygen_bond_angstrom": 2.531, "share_of_its_oxygens_on_Si": 0.65, "share_of_its_oxygens_on_Hf": 0.46}}, "Si_O_Si_bridges": 41, "oxygens_on_one_Si": 14, "O_O_bonds": 0}, "structure_from_the_learned_potentials": {"cell_angstrom": [10.5, 10.5, 29.0], "elements": "O Si Si O O Si Si O O Si O O O O O O Si Si O O O O O Si O O O O O Si O O Si Si Si O O O O O Si O Si O O Si O Si O O O O O O Si Si Si O Si O Si O O O O O Si Si Si O O O O O O O Hf O O Hf Hf O Hf O Hf O O Hf O O O Hf O O Hf O Hf O O Hf O O O O Hf O O O Hf Hf O O O Hf O Hf O Hf O O O Hf O Hf O Hf O O O Hf O O Hf O O Hf O Hf O O O Hf O O O Sr O O Sr O La O O Sr Sr Sr La O Sr O O", "tags": "01110110100100100000110011110000010110001101001101000110001101001101100012212112121121211212222111121122221221122221211121122112121112212211212211111111111111111", "positions_angstrom": [[3.617, 1.126, 7.296], [0.109, 0.277, 14.229], [6.858, 8.452, 13.987], [8.308, 1.232, 10.224], [2.63, 7.328, 5.469], [5.076, 7.647, 9.895], [1.616, 1.286, 10.688], [6.095, 4.151, 5.706], [8.283, 7.829, 13.373], [1.507, 3.139, 6.092], [9.418, 0.23, 5.923], [1.449, 7.766, 9.784], [2.141, 4.634, 5.853], [0.182, 6.115, 5.915], [6.162, 2.864, 10.052], [10.441, 2.784, 5.76], [6.279, 2.517, 5.896], [1.749, 6.162, 6.245], [7.219, 9.412, 6.775], [8.988, 1.961, 7.846], [1.877, 10.361, 11.449], [10.003, 9.717, 13.096], [2.459, 2.173, 5.195], [8.832, 9.543, 6.876], [7.565, 2.894, 12.244], [4.114, 0.05, 12.842], [0.349, 7.114, 13.197], [5.389, 6.515, 10.936], [9.32, 8.074, 6.48], [2.61, 7.685, 8.565], [4.846, 8.746, 6.236], [6.202, 2.205, 7.495], [6.778, 5.261, 6.697], [9.739, 8.14, 12.649], [9.443, 6.507, 6.851], [0.331, 1.089, 9.698], [6.213, 7.087, 14.629], [1.699, 2.822, 7.687], [9.465, 6.393, 8.483], [7.808, 2.2, 5.445], [3.642, 4.316, 14.302], [4.509, 9.047, 10.617], [3.26, 8.761, 6.012], [0.307, 5.501, 10.651], [5.09, 1.649, 5.18], [9.194, 1.832, 6.221], [2.911, 1.519, 9.721], [2.581, 9.877, 12.814], [9.324, 9.931, 8.374], [3.22, 2.875, 14.984], [3.969, 6.852, 8.878], [2.619, 8.9, 7.49], [6.53, 4.688, 8.196], [2.845, 8.297, 12.961], [7.102, 1.954, 11.02], [3.077, 2.262, 8.323], [6.088, 8.315, 7.142], [6.265, 6.781, 6.652], [10.399, 6.85, 9.9], [1.479, 2.52, 11.65], [3.602, 1.123, 5.665], [6.14, 0.714, 11.55], [8.343, 5.433, 6.352], [1.749, 6.509, 7.853], [6.119, 8.773, 12.552], [0.361, 7.684, 16.07], [5.746, 3.326, 8.574], [9.381, 0.923, 9.05], [5.233, 9.882, 11.822], [5.972, 8.356, 8.775], [3.092, 10.142, 5.162], [4.138, 3.494, 8.423], [4.076, 9.412, 19.647], [0.267, 7.762, 21.814], [0.316, 9.514, 23.769], [9.821, 2.774, 19.343], [1.682, 9.512, 22.294], [8.332, 7.55, 17.465], [4.49, 2.406, 19.928], [6.931, 2.505, 22.312], [9.929, 6.326, 17.26], [5.52, 0.76, 21.824], [7.739, 9.291, 18.268], [0.645, 4.606, 17.327], [9.522, 4.256, 23.405], [3.921, 5.169, 15.738], [8.375, 9.51, 23.834], [0.88, 4.273, 19.313], [6.644, 9.743, 14.913], [8.042, 4.255, 22.026], [5.648, 2.715, 16.318], [6.931, 6.006, 22.312], [3.118, 9.51, 23.828], [8.376, 6.009, 23.834], [1.682, 2.511, 22.291], [5.251, 4.313, 18.204], [2.233, 7.864, 19.44], [4.986, 4.156, 13.443], [9.625, 5.447, 19.191], [6.934, 9.507, 22.308], [1.611, 9.727, 20.202], [9.558, 10.163, 18.554], [5.561, 2.505, 23.785], [5.515, 4.255, 21.826], [1.681, 6.012, 22.294], [2.797, 7.762, 22.01], [5.93, 8.127, 17.829], [8.045, 7.757, 22.021], [9.521, 7.758, 23.404], [4.335, 4.49, 19.907], [4.02, 1.38, 17.741], [5.516, 7.751, 21.825], [8.375, 2.505, 23.838], [9.523, 0.759, 23.403], [5.562, 6.004, 23.785], [3.197, 0.853, 19.519], [0.265, 4.261, 21.813], [6.123, 2.23, 18.36], [7.043, 9.184, 20.099], [6.724, 5.811, 20.109], [0.318, 2.511, 23.77], [3.807, 3.363, 16.859], [7.083, 2.583, 20.191], [4.264, 4.259, 23.406], [5.56, 9.508, 23.775], [0.669, 9.377, 17.288], [1.654, 5.957, 20.196], [2.799, 0.76, 22.008], [7.653, 3.596, 17.894], [4.264, 7.758, 23.406], [3.978, 6.557, 19.53], [0.446, 7.78, 18.592], [0.096, 0.965, 19.713], [2.795, 4.264, 22.01], [0.317, 6.009, 23.771], [5.416, 7.93, 19.737], [0.27, 0.765, 21.812], [4.265, 0.758, 23.405], [2.812, 4.035, 18.611], [1.701, 2.308, 20.209], [8.048, 0.758, 22.018], [8.104, 4.279, 19.684], [3.118, 2.511, 23.821], [3.118, 6.012, 23.826], [1.429, 0.74, 18.202], [4.758, 9.825, 16.573], [6.769, 0.45, 17.745], [2.583, 8.691, 17.489], [2.576, 6.051, 11.369], [1.767, 10.45, 14.116], [2.05, 7.089, 14.746], [9.586, 7.842, 10.99], [10.141, 1.812, 14.109], [6.688, 5.547, 12.546], [9.586, 2.89, 16.413], [5.765, 1.878, 13.997], [6.599, 5.916, 16.611], [8.729, 5.273, 16.016], [10.219, 3.615, 12.4], [10.295, 10.381, 15.786], [2.434, 5.081, 13.55]]}, "structure_after_r2SCAN": {"cell_angstrom": [10.5, 10.5, 29.0], "elements": "O Si Si O O Si Si O O Si O O O O O O Si Si O O O O O Si O O O O O Si O O Si Si Si O O O O O Si O Si O O Si O Si O O O O O O Si Si Si O Si O Si O O O O O Si Si Si O O O O O O O Hf O O Hf Hf O Hf O Hf O O Hf O O O Hf O O Hf O Hf O O Hf O O O O Hf O O O Hf Hf O O O Hf O Hf O Hf O O O Hf O Hf O Hf O O O Hf O O Hf O O Hf O Hf O O O Hf O O O Sr O O Sr O La O O Sr Sr Sr La O Sr O O", "tags": "01110110100100100000110011110000010110001101001101000110001101001101100012212112121121211212222111121122221221122221211121122112121112212211212211111111111111111", "positions_angstrom": [[3.617, 1.126, 7.296], [-0.163, 0.04, 13.976], [6.787, 7.968, 14.07], [8.194, 1.139, 10.179], [2.63, 7.328, 5.469], [5.128, 7.539, 9.883], [1.558, 1.385, 10.648], [6.095, 4.151, 5.706], [8.038, 7.418, 13.129], [1.507, 3.139, 6.092], [9.418, 0.23, 5.923], [1.424, 7.802, 9.727], [2.141, 4.634, 5.853], [0.182, 6.115, 5.915], [6.091, 2.813, 10.048], [10.441, 2.784, 5.76], [6.279, 2.517, 5.896], [1.749, 6.162, 6.245], [7.219, 9.412, 6.775], [8.988, 1.961, 7.846], [1.707, 10.497, 11.466], [9.896, 9.298, 12.942], [2.459, 2.173, 5.195], [8.832, 9.543, 6.876], [7.334, 2.695, 12.272], [3.913, -0.043, 12.814], [-0.037, 6.552, 13.04], [5.648, 6.352, 10.768], [9.32, 8.074, 6.48], [2.61, 7.685, 8.565], [4.846, 8.746, 6.236], [6.202, 2.205, 7.495], [6.778, 5.261, 6.697], [9.539, 7.754, 12.512], [9.443, 6.507, 6.851], [0.261, 1.19, 9.695], [5.878, 6.652, 14.331], [1.699, 2.822, 7.687], [9.465, 6.393, 8.483], [7.808, 2.2, 5.445], [3.247, 4.125, 13.856], [4.534, 8.831, 10.735], [3.26, 8.761, 6.012], [0.508, 5.367, 10.41], [5.09, 1.649, 5.18], [9.194, 1.832, 6.221], [2.901, 1.54, 9.725], [2.356, 9.828, 12.764], [9.324, 9.931, 8.374], [2.903, 2.598, 14.36], [3.969, 6.852, 8.878], [2.619, 8.9, 7.49], [6.53, 4.688, 8.196], [2.573, 8.26, 12.863], [6.982, 1.804, 10.991], [3.077, 2.262, 8.323], [6.088, 8.315, 7.142], [6.265, 6.781, 6.652], [10.506, 6.771, 9.825], [1.491, 2.719, 11.442], [3.602, 1.123, 5.665], [5.962, 0.577, 11.43], [8.343, 5.433, 6.352], [1.749, 6.509, 7.853], [5.999, 8.952, 12.971], [-0.187, 7.325, 15.59], [5.746, 3.326, 8.574], [9.328, 0.915, 9.051], [5.127, 9.76, 11.907], [5.972, 8.356, 8.775], [3.092, 10.142, 5.162], [4.138, 3.494, 8.423], [3.566, 8.929, 19.106], [-0.265, 7.245, 21.287], [-0.216, 8.996, 23.242], [9.284, 2.228, 18.749], [1.15, 8.994, 21.767], [7.81, 6.925, 17.085], [3.906, 1.931, 19.491], [6.399, 1.988, 21.786], [9.414, 5.851, 16.687], [4.987, 0.243, 21.297], [7.198, 8.796, 17.508], [0.085, 4.105, 16.743], [8.99, 3.739, 22.878], [3.51, 4.832, 15.339], [7.842, 8.992, 23.307], [0.303, 3.721, 18.733], [6.97, 8.865, 15.414], [7.51, 3.738, 21.499], [5.179, 2.316, 15.878], [6.398, 5.489, 21.785], [2.585, 8.993, 23.302], [7.844, 5.492, 23.307], [1.149, 1.994, 21.764], [4.614, 3.818, 17.797], [1.794, 7.342, 18.925], [4.533, 4.114, 12.875], [9.155, 4.934, 18.66], [6.402, 8.99, 21.781], [1.091, 9.193, 19.678], [9.038, 9.583, 18.041], [5.028, 1.988, 23.258], [4.983, 3.737, 21.299], [1.148, 5.495, 21.767], [2.265, 7.245, 21.483], [5.377, 7.61, 17.273], [7.513, 7.24, 21.494], [8.989, 7.241, 22.877], [3.541, 4.021, 19.427], [3.468, 0.964, 17.246], [4.984, 7.234, 21.299], [7.843, 1.988, 23.311], [8.991, 0.241, 22.876], [5.029, 5.486, 23.258], [2.666, 0.36, 19.03], [-0.267, 3.743, 21.286], [5.566, 1.813, 17.977], [6.552, 8.696, 19.476], [6.304, 5.381, 19.609], [-0.214, 1.994, 23.243], [3.312, 2.885, 16.357], [6.596, 2.109, 19.704], [3.732, 3.742, 22.88], [5.028, 8.99, 23.248], [0.172, 8.915, 16.836], [1.291, 5.327, 19.666], [2.267, 0.242, 21.481], [7.07, 3.243, 17.448], [3.732, 7.241, 22.88], [3.53, 6.081, 18.967], [0.048, 7.195, 18.073], [-0.462, 0.426, 19.192], [2.263, 3.746, 21.483], [-0.215, 5.492, 23.244], [4.985, 7.484, 19.207], [-0.262, 0.248, 21.285], [3.733, 0.241, 22.878], [2.204, 3.457, 18.019], [1.145, 1.794, 19.707], [7.516, 0.24, 21.491], [7.602, 3.85, 19.234], [2.586, 1.993, 23.294], [2.586, 5.495, 23.299], [0.929, 0.243, 17.749], [4.229, 9.408, 16.138], [6.12, 0.028, 17.409], [2.11, 8.222, 16.926], [2.838, 4.812, 10.708], [1.508, 10.314, 14.068], [1.765, 6.855, 14.422], [9.52, 7.605, 10.865], [9.906, 1.548, 13.669], [6.708, 5.217, 12.467], [8.952, 2.418, 15.912], [5.271, 1.928, 13.584], [6.056, 5.381, 16.326], [8.221, 4.808, 15.398], [10.38, 3.976, 12.511], [9.853, 10.185, 15.468], [2.025, 4.888, 13.151]]}, "run_times": ["melt and quench of 2 cells with the learned potential PET-MAD, 64 runs (161 atoms): 2,054 to 5,359 s each on 4 vCPUs (AMD EPYC, Intel Xeon).", "r²SCAN relaxation, 128 runs (161 atoms): 134 to 1,491 s each on 16 vCPUs (AMD EPYC, Intel Xeon).", "HSE06 single point, 4 runs (161 atoms): 350 to 534 s each on 16 vCPUs (AMD EPYC)."]}